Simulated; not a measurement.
{"formula": "C7H7NO6Zn", "space_group": "C2/c", "property": "spin–orbit splittings at the band edges", "method": {"name": "r²SCAN with spin–orbit coupling", "program": "dft", "known_error": "In our tests on 11 semiconductors with no atom heavier than tellurium, r²SCAN's split-off energies were typically 5% under the measured ones (in Carrier and Wei, arXiv:cond-mat/0403409), while its gaps are usually too narrow, and its spin splittings have had only one test against measurement (Sakano et al., arXiv:1205.3005)."}, "notes": ["The bands, and so the gap, were made self-consistent with spin–orbit coupling, with no atom moved.", "The crystal has an inversion, which with time reversal keeps every level twofold, so no band's spins are split.", "Coordinates of k are in the reciprocal axes of the conventional cell.", "The remaining notes are on the crystal's structure and ground state.", "The gap in r²SCAN+rVV10 is typically 20 to 30% too narrow, by our tests."], "values": {"r²SCAN_gap_without_the_coupling_eV": 3.42, "r²SCAN_gap_with_the_coupling_eV": 3.42, "valence_top_at": "near k = (0.27, 0.81, −0.35)", "conduction_bottom_at": "near k = (0.58, 0, −0.46)", "valence_spin_splitting_meV": 0, "valence_spin_splitting_coefficient_α_eV_Å": 0, "conduction_spin_splitting_meV": 0, "conduction_spin_splitting_coefficient_α_eV_Å": 0}, "structure": {"cell": {"a": 9.986, "b": 11.892, "c": 7.042, "beta": 106.44}, "sites": [["N", "4e", 0, 0.1577, 0.25], ["H", "4e", 0, 0.8327, 0.25], ["H", "8f", 0.0735, 0.4019, 0.6216], ["H", "8f", 0.1101, 0.2743, 0.6042], ["H", "8f", 0.1964, 0.1493, 0.2112], ["Zn", "4e", 0, 0.3428, 0.25], ["C", "4e", 0, 0.9238, 0.25], ["C", "8f", 0.1108, 0.0999, 0.2318], ["C", "8f", 0.1171, 0.017, 0.7371], ["C", "8f", 0.246, 0.0779, 0.7282], ["O", "8f", 0.0395, 0.3324, 0.548], ["O", "8f", 0.1424, 0.4773, 0.2527], ["O", "8f", 0.2413, 0.1823, 0.7034]], "relaxed_in": "r²SCAN+rVV10", "starting_structure": "a measured one from the Crystallography Open Database"}, "ground_state": {"method": "r²SCAN+rVV10", "program": "dft", "energy_above_hull_meV_per_atom": 139, "magnetic_order": "none"}, "notes_on_the_results": {"notes": ["Without the coupling, neither edge is a threefold level that lies clear of the other bands, so no split-off energy is given."]}, "run_times": {"this_property": ["r²SCAN single point (44 atoms, 24 k-points): 14 s on 4 vCPUs (AMD EPYC).", "r²SCAN single point (44 atoms, 96 k-points): 14 s on 16 vCPUs (AMD EPYC).", "r²SCAN single point with band energies, 3 runs (44 atoms, 24 k-points): from 12 s (bands at 60 k-points) to 15 s (bands at 61 k-points) on 16 vCPUs (AMD EPYC), summing to 41 s.", "r²SCAN+SOC single point with band energies (44 atoms, 24 k-points, with a search for the band edges over many further k-points): 20 s on 16 vCPUs (AMD EPYC).", "Together these used 21 vCPU-minutes."]}}